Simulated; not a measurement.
{"formula": "Mg3Al", "space_group": "I4/mmm", "property": "Bader charges", "method": {"name": "r²SCAN, with Bader's analysis of the density", "program": "our DFT code", "known_error": "In our tests on over 100 crystals, our DFT code's and VASP's mean charges of an element differed by 0.01 e in the median, and by about 0.3 e at most, in perchlorates, where our DFT code's match a calculation with all the electrons."}, "notes": ["Sites are numbered by element in the order of the structure's list, and are given only where an element's atoms differ by 0.05 e or more.", "A Bader charge is not an oxidation state: in a salt it's usually smaller, and in an alloy it also counts how the atoms share the space.", "Our own script averages the atoms' charges, and gives any maximum of the density on a bond between two like atoms of a non-metal or metalloid to those atoms.", "Electrons between the atoms, as in an electride, count as an atom's unless the density has a maximum there."], "caution": "The crystal's structure or ground state is in some doubt; see the notes after the results.", "values": {"mean_charges_e": {"Mg": 1.22, "Al": -3.65}, "charges_of_unlike_sites_e": {"Mg1": 1.13, "Mg2": 1.26}, "mean_basin_volumes_Å3": {"Mg": 9.6, "Al": 54.0}}, "structure": {"cell": {"a": 4.363, "c": 8.698}, "sites": [["Mg", "2a", 0, 0, 0], ["Mg", "4d", 0, 0.5, 0.25], ["Al", "2b", 0, 0, 0.5]], "relaxed_in": "r²SCAN", "starting_structure": "a calculated one from the Alexandria database"}, "ground_state": {"method": "r²SCAN", "program": "our DFT code", "energy_above_hull_meV_per_atom": 34, "magnetic_order": "none"}, "notes_on_the_results": {"notes": ["The remaining notes are on the crystal's structure and ground state.", "Another structure of this formula, one from the Materials Project in space group P6_3/mmc, lies 15 meV per atom below the crystal."]}, "run_times": {"this_property": ["Our DFT code, r²SCAN single point with Bader charges (4 atoms, 15×15×15 k-mesh): 15 s on 4 vCPUs (Intel Xeon)."]}}